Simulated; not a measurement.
{"title": "Selective deposition: binding and first reactions of H₂ [hydrogen] on bare Co(0001)", "notation": "A star marks what is bound to the surface.", "series": [{"series": "Selective deposition: H₂ [hydrogen] on each surface", "what_changes": "the surface"}, {"series": "Selective deposition: each co-reactant on bare Co(0001)", "what_changes": "the co-reactant"}], "method": {"slab": "The slab was cut from the bulk crystal, with 4 atomic layers. The lowest 2 are held at the bulk's places. For this record DFT relaxed all but the 32 held atoms of the slab's 64 (Co₆₄), in a periodic cell of 9.85 by 9.85 Å at 120° (0.84 nm²) that is 22.5 Å high.", "dft": "Plane-wave PAW DFT in our DFT code, with a cutoff of 510 eV (around which the plane waves fade out), a 3×3 mesh of k-points shifted from Γ by 0.5 and 0.5 of a step, Gaussian smearing of 0.2 eV and a dipole correction. Each gas is one molecule in a box, at the same cutoff. Structures were converged on r²SCAN+rVV10's own forces, to 0.03 eV/Å unless a doubt says otherwise, by our optimiser, in which a learned potential only chooses the next point. Each energy is then a single point with a search for lower electronic states, magnetic ones included. That search keeps the slab's magnetic order.", "search_for_poses": "Poses of the whole molecule were proposed by the learned potential PET-MAD-S 1.6.0 and another learned potential, from 208 starts and by brief heating. DFT relaxed 7 of the lowest. The bound state is the lowest that stayed whole, of those and of the reactions' own starts, and a lower one may exist.", "search_for_reactions": "The sorts of reaction were chosen by rule, from the molecule's groups and the face's sites. Each was searched with the potential PET-OMat (PET-OMat-S 1.0, learned from PBE with spin), with D3(BJ) added, from many docked starts at a few sites of each kind and from the lowest poses, by climbing from half-made bonds and by driving them. DFT followed the likeliest paths of the likeliest sorts, going by their tops and by how firmly their products are held. A product is its own path's, and a lower one may lie at another site. A saddle has a negative curvature in DFT, and was followed down on both sides. No barrier was searched for between the gas, the bound state and a path's own start. A lower path, or another reaction altogether, may exist.", "states": "All of these are r²SCAN+rVV10's, unless a key names another method. An atom's number is its place in the cell, and a bonded neighbour is any atom within about 1.3 times the sum of the covalent radii, which at a saddle can be a mere contact. Energies count from the surface before the step, with any arriving gas far away. An imaginary wavenumber is from DFT's curvature along a direction that the optimiser's model gave, so its size is a lower limit. Atoms' moments are Hirshfeld's. Where a molecule has no bound empty level, its LUMO is a state of its box. A d band's centre is taken from 10 eV below the Fermi level to 5 eV above. The dipole is the whole cell's, and is positive where its positive end is on top. Lists of vibrations hold the other atoms still, and so can give a smaller imaginary one. Positions are those of the molecule and the atoms that hold it, with the vacuum along +z."}, "known_errors": ["This method's transition states missed our check against measurements: r²SCAN+rVV10 put 18 of 19, mostly of small molecules on silicon and metals, lower against the gas than experiments do, and was off by 0.38 eV on average (76% of their mean size, or 3.7 decades in a rate at 250 °C), and rev-vdW-DF2 by 0.30 eV (59%). A second check judged r²SCAN+rVV10's mean errors by pass marks that we fixed beforehand. Its measurements are mostly of small molecules, and its desorptions mostly of weakly bound ones, near 200 K. The 55 free-energy barriers to desorption from metals were 22% off, mostly too high, which passes, but is no better than guessing one value for all (rev-vdW-DF2 was 30% off, mostly too low, and misses). Without Au and Ag r²SCAN+rVV10's error is 32%, which would miss. The 31 on bare oxides and graphite were 18% off, which passes (rev-vdW-DF2 was 29% off, and misses). The 20 prefactors of desorption were 1.5 decades off, mostly too high, which only just passes, but is no better than guessing one value for all. The 16 free-energy barriers to a first reaction on metals were 26% off, mostly too low, which misses (rev-vdW-DF2 was 26% off, mostly too low, and misses). The 14 free-energy barriers to a layer's decomposition on metals were 51% off, mostly too high, which misses, and is no better than guessing one value for all (rev-vdW-DF2 was 50% off, and misses). The worst was four times too high, in a perfect layer that left its fragments no free site, and 3 more layers gave no value. The 10 chances that a precursor reacts at a collision were 4.2 decades off, too high in 8, which misses, and is no better than guessing one value for all (rev-vdW-DF2 was 4.0 decades off, too high in 8, and misses). About half of those references are our estimates from the dose that saturates a face, whereas the calculation is for its best site. The 12 chances that H₂ or CH₄ reacts at a collision with a metal were 1.6 decades off, too high in 12, which passes (rev-vdW-DF2 was 1.0 decades off, too high in 10, and passes). The 43 full layers' densities were 27% off, which misses. On metals the outcome was right for 42 of 43 molecules that react on heating, and 18 of 27 that leave whole, which misses. Another 5 of its slowest cases hadn't ended. No rate was checked for a precursor of Mo, Ru or Hf, on a native oxide, or for any precursor on a layer.", "In r²SCAN+rVV10, 39 bound states moved by 0.02 eV on average (1% of the binding), and by 0.2 eV at most. The tops of 34 fastest reactions moved by 0.11 eV (11% of the barrier): four were lower by 0.1 to 0.5 eV, and three were higher, the worst by 0.8 and 1.2 eV. Once a slower reaction's top fell by 0.5 eV, which made it the fastest. Both searches share their potentials and their rules for sites, so they can miss the same path.", "Four cases with cobalt's spin, three of them on its oxide, were repeated in VASP as r²SCAN+rVV10 single points. Of their 14 energies, 12 agree within 0.03 eV (by 1% of their mean size, on average). The other two are 0.4 and 1.1 eV higher in VASP (32% and 24%), which kept another spin in the first, and probably another electronic state in the second. Two repeats on the metal didn't finish.", "Outside the rates, energies are electronic ones, extrapolated to no smearing, with no zero-point, thermal or entropy terms and no spin–orbit coupling. They hold for this slab and coverage, and the slab's size wasn't varied for this case.", "The face is one ideal slab, without steps, defects or impurities other than any that its description names, and it carries one such molecule in each cell.", "These are calculated steps on ideal slabs, and no forecast of whether or where a film grows, even where the methods agree. A rule that we built on such steps called 22 of 50 published cases of selective deposition rightly (44%), where always saying “no selectivity” gets 25."], "binding": {"value": {"quantity": "adsorption energy, which is negative where it binds. With its sign turned it's the barrier to desorption, if none lies in the way of adsorption", "eV": {"r²SCAN+rVV10": -0.34, "optB88-vdW": -0.21, "rev-vdW-DF2": -0.27, "RPBE": -0.01}}, "relaxed_poses_above_the_lowest_in_r²SCAN+rVV10_eV": "0.00 (it reacted), 0.57, 0.57, 0.58, 0.87, 0.87, 0.87. These are the relaxations' own energies, before any search for a lower magnetic state.", "held_by": "2 bonds between its H and the face's Co", "shortest_distances_Å": {"its H to the face's Co": 1.62}, "its_most_stretched_bond": "H–H, by 18%", "states": {"the surface alone": {"bonded_neighbours_Å": {"Co49": "9 Co at 2.39 to 2.46"}, "bader_charges_e": {"Co49": -0.02}, "moments_muB": {"cell": 114.57, "Co49": 1.8}, "work_function_eV": 5.11, "d_band_centres_from_the_fermi_level_eV": {"Co49": -1.72}, "cell's_moment_by_method_muB": {"r²SCAN+rVV10": 114.6, "rev-vdW-DF2": 106.6, "optB88-vdW": 106.2, "RPBE": 107.5}, "dipole_e_Å": 0.02}, "the free molecule": {"bonded_neighbours_Å": {"H65": "H66 0.74", "H66": "H65 0.74"}, "bader_charges_e": {"H65": 0.0, "H66": 0.0}, "homo_lumo_gap_eV": {"r²SCAN+rVV10": 10.91}}, "the bound molecule": {"bonded_neighbours_Å": {"Co49": "H65 1.62, H66 1.62, 9 Co at 2.48 to 2.49", "H65": "H66 0.87, Co49 1.62", "H66": "H65 0.87, Co49 1.62"}, "bader_charges_e": {"Co49": -0.03, "H65": -0.04, "H66": -0.04, "sum over the atoms from the gas": -0.08}, "moments_muB": {"cell": 114.51, "Co49": 1.38, "H65": -0.02, "H66": -0.02}, "work_function_eV": 4.81, "dipole_e_Å": 0.17}}, "vibrations": {"method": "r²SCAN+rVV10, harmonic, with imaginary wavenumbers written as negative", "moving_atoms": "H2", "zero_point_energy_less_the_reactants_eV": 0.08, "wavenumbers_per_cm": [2632, 1658, 816, 297, 289, 48]}, "positions_Å": "Co49 1.23 0.71 12.13; H65 1.02 0.32 13.69; H66 1.46 1.08 13.69"}, "reactions": [{"sort": "scission of its H–H bond", "equation": "H₂ → H* + H*", "reacting_bonds": {"where_the_path's_search_began": "over one Co atom", "bonds_to_break": ["H65–H66"], "pairs_that_the_search_drew_together": ["H66–Co54", "H65–Co54"]}, "outcome": "One saddle was found on the path.", "values": [{"quantity": "barrier, from the bound molecule to the highest saddle", "eV": {"r²SCAN+rVV10": 0.06, "optB88-vdW": 0.09, "rev-vdW-DF2": 0.06, "RPBE": 0.07}, "agreement": "The slab's 3 methods with dispersion span 0.03 eV, about a value near zero."}, {"quantity": "energy of the highest saddle, from the reactants apart", "eV": {"r²SCAN+rVV10": -0.27, "optB88-vdW": -0.11, "rev-vdW-DF2": -0.21, "RPBE": 0.06}}, {"quantity": "reaction energy with all the products on the surface, from the reactants apart", "eV": {"r²SCAN+rVV10": -1.28, "optB88-vdW": -0.89, "rev-vdW-DF2": -0.98, "RPBE": -0.71}}], "notes": ["Where two minima follow each other on the path, the saddle between them wasn't located. They can differ in conformation or in bonding.", "In the potential, 9 of the 34 paths that were found reached the product with no saddle."], "states": [{"state": "the path's start", "is": "a minimum", "energy_eV": -0.04, "lengths_Å": {"H65–H66": 0.74, "H66–Co54": 3.78, "H65–Co54": 3.74}}, {"state": "intermediate 1", "is": "a minimum", "energy_eV": -0.34, "lengths_Å": {"H65–H66": 0.87, "H66–Co54": 1.62, "H65–Co54": 1.62}, "bonded_neighbours_Å": {"Co54": "H66 1.62, H65 1.62, 9 Co at 2.47 to 2.49", "H65": "H66 0.87, Co54 1.62", "H66": "H65 0.87, Co54 1.62"}, "bader_charges_e": {"Co54": -0.03, "H65": -0.04, "H66": -0.04, "sum over the atoms from the gas": -0.08}, "moments_muB": {"cell": 114.51, "Co54": 1.38, "H65": -0.02, "H66": -0.02}, "work_function_eV": 4.81, "dipole_e_Å": 0.17}, {"state": "the saddle", "is": "a saddle", "energy_eV": -0.27, "lengths_Å": {"H65–H66": 1.14, "H66–Co54": 1.52, "H65–Co54": 1.53}, "imaginary_wavenumber_per_cm": 875, "bonded_neighbours_Å": {"Co54": "H66 1.52, H65 1.53, 9 Co at 2.45 to 2.48", "H65": "Co54 1.53", "H66": "Co54 1.52"}, "bader_charges_e": {"Co54": -0.07, "H65": -0.1, "H66": -0.09, "sum over the atoms from the gas": -0.19}, "moments_muB": {"cell": 114.37, "Co54": 1.14, "H65": -0.02, "H66": -0.03}, "work_function_eV": 4.89, "dipole_e_Å": 0.13}, {"state": "the path's end", "is": "a minimum", "energy_eV": -1.28, "lengths_Å": {"H65–H66": 2.58, "H66–Co54": 1.75, "H65–Co54": 1.75}, "bonded_neighbours_Å": {"Co54": "H65 1.75, H66 1.75, 9 Co at 2.46 to 2.48", "H65": "Co49 1.72, Co54 1.75, Co53 1.76", "H66": "Co59 1.72, Co54 1.75, Co58 1.76"}, "bader_charges_e": {"Co54": 0.18, "H65": -0.35, "H66": -0.35, "sum over the atoms from the gas": -0.71}, "moments_muB": {"cell": 114.72, "Co54": 1.73, "H65": 0.0, "H66": 0.0}, "work_function_eV": 5.08, "dipole_e_Å": 0.04, "other_bonds_since_the_reactants": "Co49–H65, Co53–H65, Co58–H66 and Co59–H66 formed"}], "vibrations_at_its_top": {"method": "r²SCAN+rVV10, harmonic, with imaginary wavenumbers written as negative", "moving_atoms": "H2", "zero_point_energy_less_the_reactants_eV": -0.01, "wavenumbers_per_cm": [1915, 1775, 229, 200, 119, -873]}, "positions_Å": {"the saddle": "Co54 2.47 2.84 12.08; H65 2.45 2.12 13.43; H66 2.91 3.16 13.51", "the path's end": "Co49 1.22 0.71 12.02; Co53 3.69 0.69 12.03; Co54 2.47 2.84 12.10; Co58 4.94 2.85 12.03; Co59 3.69 4.99 12.02; H65 2.43 1.37 13.05; H66 3.72 3.61 13.05"}}], "rates": {"about": "Rates are by transition-state theory, from each named method's energies on r²SCAN+rVV10's structures, with a value for each temperature. The spread is the range of the methods' logarithms. rev-vdW-DF2 and optB88-vdW are close kin, so their agreement shows little. Gases are ideal, with their translation, rigid rotation, symmetry number and spin. Calculated vibrations are r²SCAN+rVV10's harmonic ones, of the whole molecule and of the surface's light atoms that it engages. A small imaginary one counts as real, and any under 50 cm⁻¹ is raised to that. Every site is taken to cover 0.2 nm², to match the calculated one, to ignore its neighbours and to trap each molecule that strikes it while it's empty. Desorption follows from that by detailed balance. “At once” marks a constant over kT/h, about 10¹³ s⁻¹, where this theory fails and no spread is given. A reaction's rate is how fast an unreacted site is converted for good, if that were its only reaction. A product can fall back until its by-product leaves, or until a further step uses it up, which is assumed to take a second. Only the time that a site spends unreacted is counted, so a rate can exceed that step's. An H atom that splits off an arriving molecule on a metal is assumed not to return. The rate includes the wait for a molecule, so it can't exceed the collisions, and methods that all reach that limit may still differ on the barrier. Tunnelling, other conformers and a weakly bound molecule's free gliding are left out, so the spread isn't the whole error. These are single steps on an ideal face, and not rates of growth.", "celsius": [150, 250, 350, 450], "gas_pressure_Pa": 10, "log10_collisions_with_a_site_per_second": [5.3, 5.2, 5.2, 5.1], "the_whole_molecule": {"vibrations": "calculated", "entropy_of_adsorption_J_per_mol_K_at_250_C_and_1_bar": -98, "desorption": {"log10_prefactor_per_second_at_250_C": 14.1, "arrhenius_activation_energy_eV_at_250_C": {"r²SCAN+rVV10": 0.27, "rev-vdW-DF2": 0.21, "optB88-vdW": 0.15}, "log10_rate_constant_per_second": {"r²SCAN+rVV10": [10.8, 11.4, 11.9, 12.2], "rev-vdW-DF2": [11.6, 12.1, 12.4, 12.6], "optB88-vdW": [12.4, 12.7, 12.9, 13.1], "spread": [1.6, 1.3, 1.0, 0.9]}}, "log10_share_of_sites_taken_if_it_did_not_react": {"r²SCAN+rVV10": [-5.6, -6.2, -6.7, -7.0], "rev-vdW-DF2": [-6.3, -6.9, -7.2, -7.5], "optB88-vdW": [-7.1, -7.5, -7.7, -7.9], "spread": [1.5, 1.3, 1.0, 0.9]}}, "reactions": [{"equation": "H₂ → H* + H*", "note": "By r²SCAN+rVV10 at 150 °C its H could return within a second, so its rate holds only if that H is carried off.", "vibrations": "calculated", "over_its_transition_state_from_the_bound_molecule": {"log10_rate_constant_per_second": {"r²SCAN+rVV10": ["at once", "at once", "at once", 13.2], "rev-vdW-DF2": ["at once", "at once", "at once", 13.2], "optB88-vdW": [12.7, 12.8, 12.9, 12.9], "spread": [null, null, null, 0.3]}}, "log10_reverse_rate_constant_per_second": {"r²SCAN+rVV10": [3.1, 5.4, 7.0, 8.1], "rev-vdW-DF2": [6.0, 7.7, 8.9, 9.7], "optB88-vdW": [5.9, 7.7, 8.9, 9.7], "spread": [2.9, 2.3, 1.9, 1.6]}, "log10_chance_that_a_colliding_molecule_reacts_before_it_leaves": {"r²SCAN+rVV10": [0.0, 0.0, 0.0, 0.0], "rev-vdW-DF2": [0.0, 0.0, -0.1, -0.1], "optB88-vdW": [-0.1, -0.2, -0.3, -0.4], "spread": [0.1, 0.2, 0.3, 0.4]}, "log10_rate_per_site_per_second": {"r²SCAN+rVV10": [5.3, 5.2, 5.2, 5.1], "rev-vdW-DF2": [5.2, 5.2, 5.1, 5.0], "optB88-vdW": [5.1, 5.0, 4.9, 4.8], "spread": [0.2, 0.2, 0.3, 0.3]}}]}, "run_times": ["placing of the adsorbate's starts, by geometry alone: 2 s on 4 vCPUs (AMD EPYC).", "relaxations with a learned potential, and not DFT, 2 runs (66 atoms): 1 to 11 s each on one shared H100.", "anneals by molecular dynamics, and relaxations with a learned potential, and not DFT, 2 runs (66 atoms): 42 to 44 s each on one shared H100.", "search for poses with the learned potential PET-MAD-S 1.6.0 and D3 (66 atoms): 448 s on 16 vCPUs (AMD EPYC).", "r²SCAN+rVV10 relaxation in our DFT code, with the learned potential PET-OMat choosing the steps, 9 runs (64 to 66 atoms): 278 to 563 s each on 16 vCPUs (AMD EPYC).", "r²SCAN+rVV10 single point in our DFT code, with a search for lower electronic states, 7 runs (64 to 66 atoms): 215 to 271 s each on 16 vCPUs (AMD EPYC).", "r²SCAN+rVV10 relaxation of a molecule in our DFT code, with the learned potential PET-MAD choosing the steps (2 atoms): 15 s on 8 vCPUs (AMD EPYC).", "r²SCAN+rVV10 single point of a molecule in our DFT code, with a search for lower electronic states (2 atoms): 15 s on 8 vCPUs (AMD EPYC).", "search for the step's paths with the learned potential PET-OMat and D3(BJ) (66 atoms): 744 s on 16 vCPUs (AMD EPYC).", "r²SCAN+rVV10 search for saddles and their ends in our DFT code, with the learned potential PET-OMat choosing the steps (66 atoms): 5,166 s on 16 vCPUs (AMD EPYC).", "rev-vdW-DF2 single point of a molecule in our DFT code, with a search for lower electronic states (2 atoms): 9 s on 8 vCPUs (AMD EPYC).", "optB88-vdW single point of a molecule in our DFT code, with a search for lower electronic states (2 atoms): 10 s on 8 vCPUs (AMD EPYC).", "RPBE single point of a molecule in our DFT code, with a search for lower electronic states (2 atoms): 5 s on 8 vCPUs (AMD EPYC).", "rev-vdW-DF2 single point in our DFT code, with a search for lower electronic states, 2 runs (64 to 66 atoms): 126 to 146 s each on 16 vCPUs (AMD EPYC).", "optB88-vdW single point in our DFT code, with a search for lower electronic states, 2 runs (64 to 66 atoms): 121 to 127 s each on 16 vCPUs (AMD EPYC).", "RPBE single point in our DFT code, with a search for lower electronic states, 2 runs (64 to 66 atoms): 101 to 114 s each on 16 vCPUs (AMD EPYC).", "rev-vdW-DF2 single points on 3 structures in our DFT code, with a search for lower electronic states (66 atoms): 344 s on 16 vCPUs (AMD EPYC).", "optB88-vdW single points on 3 structures in our DFT code, with a search for lower electronic states (66 atoms): 356 s on 16 vCPUs (AMD EPYC).", "RPBE single points on 3 structures in our DFT code, with a search for lower electronic states (66 atoms): 346 s on 16 vCPUs (AMD EPYC).", "r²SCAN+rVV10 force constants by finite differences in our DFT code, 3 runs (66 atoms): 654 to 757 s each on 16 vCPUs (AMD EPYC).", "r²SCAN+rVV10 force constants by finite differences in our DFT code (2 atoms): 29 s on 8 vCPUs (AMD EPYC)."]}